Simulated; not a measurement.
{"formula": "La5Ir2Pt", "space_group": "Cmcm", "property": "Bader charges", "method": {"name": "r²SCAN, with Bader's analysis of the density", "program": "our DFT code", "known_error": "In our tests on over 100 crystals, our DFT code's and VASP's mean charges of an element differed by 0.01 e in the median, and by about 0.3 e at most, in perchlorates, where our DFT code's match a calculation with all the electrons."}, "notes": ["Sites are numbered by element in the order of the structure's list, and are given only where an element's atoms differ by 0.05 e or more.", "A Bader charge is not an oxidation state: in a salt it's usually smaller, and in an alloy it also counts how the atoms share the space.", "Our own script averages the atoms' charges, and gives any maximum of the density on a bond between two like atoms of a non-metal or metalloid to those atoms.", "Electrons between the atoms, as in an electride, count as an atom's unless the density has a maximum there.", "The values leave out spin–orbit coupling."], "values": {"mean_charges_e": {"La": 1.22, "Ir": -2.1, "Pt": -1.93}, "charges_of_unlike_sites_e": {"La1": 1.37, "La2": 1.14, "La3": 1.24}, "mean_basin_volumes_Å3": {"La": 31.6, "Ir": 38.3, "Pt": 40.7}}, "structure": {"cell": {"a": 5.758, "b": 13.413, "c": 14.252}, "sites": [["La", "4c", 0, 0.2418, 0.25], ["La", "8f", 0, 0.0527, 0.6152], ["La", "8f", 0, 0.3313, 0.5637], ["Ir", "8f", 0, 0.1476, 0.0591], ["Pt", "4c", 0, 0.7816, 0.25]], "relaxed_in": "r²SCAN", "starting_structure": "a calculated one from the Alexandria database"}, "ground_state": {"method": "r²SCAN", "program": "our DFT code", "energy_above_hull_meV_per_atom": 71, "magnetic_order": "none"}, "run_times": {"this_property": ["Our DFT code, r²SCAN single point with Bader charges (16 atoms, 180 k-points): 45 s on 16 vCPUs (Intel Xeon)."]}}